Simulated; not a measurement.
{"material": "amorphous Ho₀.₉Ga₀.₁O₁.₅ on 3C-SiC", "family": "amorphous insulators on silicon, germanium and other cubic channels", "design": {"channel": "3C-SiC", "host": "Ho", "guest": "Ga", "share": 0.1, "nitrogen": 0}, "what": "one periodic stack of amorphous Ho₀.₉Ga₀.₁O₁.₅ and 3C-SiC(001), with two interfaces", "formula": "Ga3Ho27C60O65Si70", "method": "A stack is periodic, with two abrupt interfaces on 3C-SiC(001), and has no native oxide, interlayer, hydrogen or fixed charge. Both of the channel's faces end in Si. The insulator has just enough extra anions to take the electrons of the faces' cut bonds. The insulator was melted and quenched between the faces by the learned potential PET-MAD, with every mass set to 25 u, under restraints that keep the channel whole, its back bonds free of anions, the anions apart and the film unpolarised. Then r²SCAN relaxed it for up to about eight steps at one k-point, with the channel's inner planes held, and lined up the two sides by the potentials at their atoms. The insulator's edges are medians over 6 cells of the glass alone, which PET-MAD quenched and r²SCAN relaxed. They are from PBE0 with 1/ε∞ of exact exchange, in one snapshot of PET-MAD's zero-point and 300 K vibrations. The channel's edges are HSE06's at r²SCAN's lattice, with the valence edge raised as spin–orbit coupling raises r²SCAN's. The code is our DFT code, but for the channel's lattice and spin–orbit shift and the glass's ε∞, which are VASP's.", "check_against_measurements": {"summary": "This method failed its check, against internal photoemission from one group on 12 channels and photoemission from seven groups on silicon. Between channels, a change in the insulator's conduction edge over the channel's valence edge was 0.68 eV off (root mean square), where 0.5 was allowed and predicting no change gives 0.70. A change of insulator was 0.69 eV off for electrons, against 0.64, and 0.87 for holes, against 0.92. Without silica, both were about twice as far off as predicting no change. Against internal photoemission, the conduction edges of insulators other than silica lay 0.5 eV too low on silicon, on average, and 0.5 eV too high on germanium. Barriers for holes were 0.7 eV too high on average, and Al₂O₃'s and HfO₂'s on silicon 0.9 to 2.3 eV too high. Nine of the alloy channels weren't compared, SiGe among them. The channel's gap, which the barrier for electrons subtracts, is unchecked, as are the density, the permittivity and the bonds.", "properties": {}}, "known_limit": "Where our DFT code holds a lanthanide's 4f shell in the core, it uses pslibrary's PAW files with an added f projector. That projector was set by agreement with VASP, so a repeat in VASP isn't wholly independent.", "caveats": ["The potential feels no long-range field, and it sets where the ions near the interface end up, and so the interface's dipole. Melting eight pairs again in r²SCAN moved their mean barriers by up to 0.7 eV, and the standard errors leave that out.", "A stack has a gap if r²SCAN gives it over 0.3 eV at its one k-point. The others are averaged in, and the mean is unsound if they are the majority.", "The learned potential treated Ho as Y. DFT has Ho with its 4f shell in the core, so the edges leave out any 4f levels.", "By our own rule, a cell is partly crystallised if its cations' strongest Bragg peak is over half a perfect crystal's. Glassy ones have 0.15 to 0.4 of it, and some lie between.", "The hybrid's gaps of these glasses can miss those of real films by about 2 eV either way. Silica's is 9.9 eV against a measured 8.9 (Afanas'ev and Stesmans, 2000)."], "this_stack": {"electron_barrier_ev": 2.374, "hole_barrier_ev": 0.922, "r2scan_gap_at_one_k_point_ev": 2.547}, "mean_of_all_stacks": {"electron_barrier_ev": 2.491, "hole_barrier_ev": 0.804, "percent_with_a_gap": 100.0}, "partly_crystallised": false, "strongest_bragg_peak_of_the_cations": 0.302, "mean_atom_of_the_channel_faces": {"bonds_to_insulator_anions": 2.0, "bonds_to_insulator_cations": 0.0, "bonds_along_the_face": 0.0, "share_with_under_four_bonds": 0.0}, "largest_force_left_ev_angstrom": 0.163, "quench_ps": 13.8, "structure_from_learned_potential": {"lattice_angstrom": [[8.708, 4.354, 0.0], [-4.354, 8.708, 0.0], [0.0, 0.0, 29.511]], "sites_fractional": [["Si", 0.9935, 0.9987, 0.4347], ["Si", 0.2709, 0.0999, 0.4504], ["Si", 0.1819, 0.3969, 0.4371], ["Si", 0.4684, 0.4827, 0.4516], ["Si", 0.3738, 0.7868, 0.4508], ["Si", 0.7192, 0.9034, 0.4434], ["Si", 0.6242, 0.2016, 0.4424], ["Si", 0.9103, 0.3036, 0.4353], ["Si", 0.8192, 0.6022, 0.4422], ["Si", 0.0885, 0.6981, 0.4323], ["C", 0.2466, 0.2444, 0.4068], ["C", 0.3493, 0.9505, 0.4136], ["C", 0.4457, 0.6449, 0.4129], ["C", 0.5474, 0.3501, 0.41], ["C", 0.6548, 0.0486, 0.4063], ["C", 0.752, 0.7489, 0.4067], ["C", 0.8528, 0.4538, 0.4031], ["C", 0.9512, 0.1513, 0.4012], ["C", 0.0464, 0.8511, 0.4001], ["C", 0.1453, 0.5471, 0.4011], ["Si", 0.102, 0.1989, 0.3667], ["Si", 0.2033, 0.9017, 0.3687], ["Si", 0.3018, 0.599, 0.3688], ["Si", 0.4001, 0.2972, 0.3702], ["Si", 0.4991, 0.9994, 0.3716], ["Si", 0.5977, 0.6984, 0.3717], ["Si", 0.6968, 0.4027, 0.3694], ["Si", 0.7987, 0.0998, 0.3668], ["Si", 0.8952, 0.7989, 0.3664], ["Si", 0.9974, 0.4994, 0.3654], ["C", 0.15, 0.05, 0.332], ["C", 0.45, 0.15, 0.332], ["C", 0.35, 0.45, 0.332], ["C", 0.65, 0.55, 0.332], ["C", 0.55, 0.85, 0.332], ["C", 0.85, 0.95, 0.332], ["C", 0.75, 0.25, 0.332], ["C", 0.05, 0.35, 0.332], ["C", 0.95, 0.65, 0.332], ["C", 0.25, 0.75, 0.332], ["Si", 0.0, 0.0, 0.2951], ["Si", 0.3, 0.1, 0.2951], ["Si", 0.2, 0.4, 0.2951], ["Si", 0.5, 0.5, 0.2951], ["Si", 0.4, 0.8, 0.2951], ["Si", 0.7, 0.9, 0.2951], ["Si", 0.6, 0.2, 0.2951], ["Si", 0.9, 0.3, 0.2951], ["Si", 0.8, 0.6, 0.2951], ["Si", 0.1, 0.7, 0.2951], ["C", 0.25, 0.25, 0.2582], ["C", 0.35, 0.95, 0.2582], ["C", 0.45, 0.65, 0.2582], ["C", 0.55, 0.35, 0.2582], ["C", 0.65, 0.05, 0.2582], ["C", 0.75, 0.75, 0.2582], ["C", 0.85, 0.45, 0.2582], ["C", 0.95, 0.15, 0.2582], ["C", 0.05, 0.85, 0.2582], ["C", 0.15, 0.55, 0.2582], ["Si", 0.1, 0.2, 0.2213], ["Si", 0.2, 0.9, 0.2213], ["Si", 0.3, 0.6, 0.2213], ["Si", 0.4, 0.3, 0.2213], ["Si", 0.5, 1.0, 0.2213], ["Si", 0.6, 0.7, 0.2213], ["Si", 0.7, 0.4, 0.2213], ["Si", 0.8, 0.1, 0.2213], ["Si", 0.9, 0.8, 0.2213], ["Si", 1.0, 0.5, 0.2213], ["C", 0.15, 0.05, 0.1844], ["C", 0.45, 0.15, 0.1844], ["C", 0.35, 0.45, 0.1844], ["C", 0.65, 0.55, 0.1844], ["C", 0.55, 0.85, 0.1844], ["C", 0.85, 0.95, 0.1844], ["C", 0.75, 0.25, 0.1844], ["C", 0.05, 0.35, 0.1844], ["C", 0.95, 0.65, 0.1844], ["C", 0.25, 0.75, 0.1844], ["Si", 0.0, 0.0, 0.1475], ["Si", 0.3, 0.1, 0.1475], ["Si", 0.2, 0.4, 0.1475], ["Si", 0.5, 0.5, 0.1475], ["Si", 0.4, 0.8, 0.1475], ["Si", 0.7, 0.9, 0.1475], ["Si", 0.6, 0.2, 0.1475], ["Si", 0.9, 0.3, 0.1475], ["Si", 0.8, 0.6, 0.1475], ["Si", 0.1, 0.7, 0.1475], ["C", 0.25, 0.25, 0.1107], ["C", 0.35, 0.95, 0.1107], ["C", 0.45, 0.65, 0.1107], ["C", 0.55, 0.35, 0.1107], ["C", 0.65, 0.05, 0.1107], ["C", 0.75, 0.75, 0.1107], ["C", 0.85, 0.45, 0.1107], ["C", 0.95, 0.15, 0.1107], ["C", 0.05, 0.85, 0.1107], ["C", 0.15, 0.55, 0.1107], ["Si", 0.097, 0.1999, 0.0724], ["Si", 0.202, 0.9035, 0.0728], ["Si", 0.3001, 0.6021, 0.0766], ["Si", 0.3997, 0.3, 0.0747], ["Si", 0.4996, 0.0024, 0.0706], ["Si", 0.5984, 0.7047, 0.0747], ["Si", 0.7012, 0.3979, 0.0746], ["Si", 0.7998, 0.1008, 0.0702], ["Si", 0.8991, 0.8039, 0.0739], ["Si", 0.9992, 0.4983, 0.0767], ["C", 0.1512, 0.0526, 0.0313], ["C", 0.4496, 0.1577, 0.0334], ["C", 0.3477, 0.4541, 0.0408], ["C", 0.6489, 0.553, 0.041], ["C", 0.5483, 0.8486, 0.0318], ["C", 0.8494, 0.9492, 0.0308], ["C", 0.7517, 0.2547, 0.0331], ["C", 0.0444, 0.3558, 0.0375], ["C", 0.9516, 0.6466, 0.0417], ["C", 0.2535, 0.748, 0.0389], ["Si", 0.0114, 0.977, 0.9934], ["Si", 0.2948, 0.1352, 0.9953], ["Si", 0.1947, 0.4179, 0.006], ["Si", 0.499, 0.503, 0.0068], ["Si", 0.3979, 0.778, 0.9972], ["Si", 0.702, 0.8754, 0.9924], ["Si", 0.5945, 0.2267, 0.9956], ["Si", 0.8989, 0.3247, 0.9954], ["Si", 0.8013, 0.5978, 0.008], ["Si", 0.1022, 0.6899, 0.0074], ["Ho", 0.2179, 0.3197, 0.6779], ["O", 0.6787, 0.2569, 0.66], ["O", 0.6791, 0.1186, 0.5669], ["O", 0.2103, 0.8636, 0.7691], ["Ho", 0.6199, 0.6669, 0.54], ["O", 0.2016, 0.3019, 0.5993], ["Ho", 0.6235, 0.6836, 0.832], ["O", 0.9834, 0.3416, 0.671], ["O", 0.9903, 0.0246, 0.9415], ["Ho", 0.7013, 0.0118, 0.794], ["O", 0.643, 0.0993, 0.8584], ["O", 0.2439, 0.8011, 0.6729], ["O", 0.9637, 0.6584, 0.4655], ["O", 0.6319, 0.8467, 0.5836], ["O", 0.5803, 0.8353, 0.7804], ["O", 0.4494, 0.769, 0.8703], ["Ho", 0.0263, 0.7785, 0.8041], ["Ho", 0.5964, 0.4928, 0.6468], ["O", 0.1358, 0.5745, 0.5677], ["Ho", 0.9732, 0.4376, 0.6019], ["O", 0.8365, 0.4714, 0.9755], ["O", 0.6742, 0.9139, 0.9403], ["O", 0.6877, 0.0116, 0.7159], ["O", 0.7007, 0.5814, 0.7683], ["Ho", 0.8261, 0.9684, 0.5924], ["O", 0.3092, 0.1397, 0.5024], ["O", 0.7868, 0.5787, 0.6751], ["O", 0.7537, 0.5079, 0.5794], ["Ho", 0.5995, 0.3882, 0.7868], ["Ho", 0.4759, 0.9918, 0.9008], ["O", 0.5548, 0.1723, 0.4893], ["O", 0.6343, 0.8674, 0.4875], ["O", 0.7764, 0.257, 0.4642], ["O", 0.9428, 0.2681, 0.9471], ["O", 0.473, 0.0463, 0.6338], ["O", 0.6265, 0.1575, 0.9484], ["Ho", 0.291, 0.0805, 0.7884], ["Ho", 0.7028, 0.7544, 0.7197], ["O", 0.8642, 0.9574, 0.4652], ["Ho", 0.3132, 0.6636, 0.7318], ["O", 0.0908, 0.5724, 0.7906], ["Ho", 0.2757, 0.6677, 0.9003], ["Ho", 0.8506, 0.1697, 0.698], ["O", 0.7745, 0.7263, 0.9747], ["O", 0.0073, 0.9296, 0.5541], ["O", 0.0449, 0.3488, 0.4658], ["Ho", 0.9465, 0.5197, 0.7258], ["O", 0.3391, 0.8384, 0.9515], ["Ho", 0.4205, 0.8207, 0.6303], ["Ga", 0.2221, 0.4494, 0.8129], ["O", 0.2579, 0.1122, 0.7104], ["Ho", 0.8978, 0.8439, 0.9089], ["O", 0.1538, 0.5576, 0.9755], ["Ho", 0.1474, 0.2177, 0.8994], ["Ho", 0.0946, 0.9269, 0.7037], ["Ho", 0.7518, 0.2637, 0.8926], ["O", 0.737, 0.5522, 0.4847], ["Ga", 0.5734, 0.1889, 0.6136], ["O", 0.4515, 0.629, 0.9748], ["O", 0.0839, 0.7608, 0.8782], ["O", 0.159, 0.2789, 0.7886], ["O", 0.4498, 0.6169, 0.5907], ["O", 0.1701, 0.5227, 0.7024], ["O", 0.0504, 0.8148, 0.9761], ["O", 0.9496, 0.214, 0.8561], ["O", 0.4101, 0.7879, 0.5048], ["O", 0.5169, 0.3399, 0.5835], ["Ho", 0.4954, 0.997, 0.5352], ["O", 0.234, 0.2887, 0.9747], ["O", 0.9442, 0.0154, 0.6527], ["O", 0.2252, 0.4388, 0.8759], ["O", 0.5131, 0.4831, 0.5047], ["O", 0.6603, 0.4378, 0.8537], ["O", 0.2932, 0.9371, 0.5718], ["O", 0.9328, 0.2603, 0.5594], ["Ho", 0.3322, 0.4507, 0.559], ["O", 0.5061, 0.1662, 0.7757], ["O", 0.8358, 0.3159, 0.7613], ["O", 0.9527, 0.057, 0.7644], ["O", 0.3925, 0.5091, 0.7889], ["O", 0.4405, 0.3578, 0.6857], ["O", 0.938, 0.763, 0.7336], ["O", 0.3052, 0.4454, 0.4699], ["O", 0.2112, 0.7441, 0.4654], ["Ga", 0.9741, 0.2251, 0.7951], ["O", 0.8122, 0.8233, 0.8405], ["O", 0.2864, 0.0866, 0.8595], ["Ho", 0.7098, 0.3299, 0.5358], ["Ho", 0.4967, 0.1398, 0.7026], ["O", 0.5412, 0.3764, 0.9754], ["O", 0.1186, 0.0394, 0.4677], ["Ho", 0.167, 0.7796, 0.5426], ["Ho", 0.1304, 0.1256, 0.5564], ["O", 0.3218, 0.0883, 0.9451], ["O", 0.5078, 0.6865, 0.6856]]}, "structure_after_r2scan": {"lattice_angstrom": [[8.708, 4.354, 0.0], [-4.354, 8.708, 0.0], [0.0, 0.0, 29.511]], "sites_fractional": [["Si", 0.9979, 0.9964, 0.4352], ["Si", 0.2737, 0.1039, 0.4517], ["Si", 0.185, 0.3962, 0.4387], ["Si", 0.4677, 0.4972, 0.4514], ["Si", 0.3723, 0.7999, 0.4481], ["Si", 0.724, 0.8953, 0.4455], ["Si", 0.6248, 0.1989, 0.4451], ["Si", 0.9107, 0.2999, 0.4353], ["Si", 0.823, 0.5928, 0.444], ["Si", 0.0922, 0.6973, 0.4341], ["C", 0.2467, 0.2455, 0.407], ["C", 0.3474, 0.9556, 0.4112], ["C", 0.444, 0.6515, 0.4115], ["C", 0.5493, 0.3518, 0.4122], ["C", 0.6559, 0.0453, 0.4078], ["C", 0.7532, 0.7426, 0.4079], ["C", 0.8541, 0.4501, 0.4031], ["C", 0.9527, 0.1487, 0.4015], ["C", 0.0486, 0.8484, 0.4006], ["C", 0.1465, 0.5463, 0.4021], ["Si", 0.1028, 0.1988, 0.3672], ["Si", 0.203, 0.9026, 0.3686], ["Si", 0.301, 0.6, 0.369], ["Si", 0.4009, 0.2979, 0.3713], ["Si", 0.5001, 1.0, 0.3718], ["Si", 0.598, 0.6987, 0.3719], ["Si", 0.6969, 0.402, 0.3701], ["Si", 0.7988, 0.0985, 0.3678], ["Si", 0.8963, 0.7973, 0.3673], ["Si", 0.9988, 0.4994, 0.366], ["C", 0.15, 0.05, 0.332], ["C", 0.45, 0.15, 0.332], ["C", 0.35, 0.45, 0.332], ["C", 0.65, 0.55, 0.332], ["C", 0.55, 0.85, 0.332], ["C", 0.85, 0.95, 0.332], ["C", 0.75, 0.25, 0.332], ["C", 0.05, 0.35, 0.332], ["C", 0.95, 0.65, 0.332], ["C", 0.25, 0.75, 0.332], ["Si", 0.0, 0.0, 0.2951], ["Si", 0.3, 0.1, 0.2951], ["Si", 0.2, 0.4, 0.2951], ["Si", 0.5, 0.5, 0.2951], ["Si", 0.4, 0.8, 0.2951], ["Si", 0.7, 0.9, 0.2951], ["Si", 0.6, 0.2, 0.2951], ["Si", 0.9, 0.3, 0.2951], ["Si", 0.8, 0.6, 0.2951], ["Si", 0.1, 0.7, 0.2951], ["C", 0.25, 0.25, 0.2582], ["C", 0.35, 0.95, 0.2582], ["C", 0.45, 0.65, 0.2582], ["C", 0.55, 0.35, 0.2582], ["C", 0.65, 0.05, 0.2582], ["C", 0.75, 0.75, 0.2582], ["C", 0.85, 0.45, 0.2582], ["C", 0.95, 0.15, 0.2582], ["C", 0.05, 0.85, 0.2582], ["C", 0.15, 0.55, 0.2582], ["Si", 0.1, 0.2, 0.2213], ["Si", 0.2, 0.9, 0.2213], ["Si", 0.3, 0.6, 0.2213], ["Si", 0.4, 0.3, 0.2213], ["Si", 0.5, 1.0, 0.2213], ["Si", 0.6, 0.7, 0.2213], ["Si", 0.7, 0.4, 0.2213], ["Si", 0.8, 0.1, 0.2213], ["Si", 0.9, 0.8, 0.2213], ["Si", 1.0, 0.5, 0.2213], ["C", 0.15, 0.05, 0.1844], ["C", 0.45, 0.15, 0.1844], ["C", 0.35, 0.45, 0.1844], ["C", 0.65, 0.55, 0.1844], ["C", 0.55, 0.85, 0.1844], ["C", 0.85, 0.95, 0.1844], ["C", 0.75, 0.25, 0.1844], ["C", 0.05, 0.35, 0.1844], ["C", 0.95, 0.65, 0.1844], ["C", 0.25, 0.75, 0.1844], ["Si", 0.0, 0.0, 0.1475], ["Si", 0.3, 0.1, 0.1475], ["Si", 0.2, 0.4, 0.1475], ["Si", 0.5, 0.5, 0.1475], ["Si", 0.4, 0.8, 0.1475], ["Si", 0.7, 0.9, 0.1475], ["Si", 0.6, 0.2, 0.1475], ["Si", 0.9, 0.3, 0.1475], ["Si", 0.8, 0.6, 0.1475], ["Si", 0.1, 0.7, 0.1475], ["C", 0.25, 0.25, 0.1107], ["C", 0.35, 0.95, 0.1107], ["C", 0.45, 0.65, 0.1107], ["C", 0.55, 0.35, 0.1107], ["C", 0.65, 0.05, 0.1107], ["C", 0.75, 0.75, 0.1107], ["C", 0.85, 0.45, 0.1107], ["C", 0.95, 0.15, 0.1107], ["C", 0.05, 0.85, 0.1107], ["C", 0.15, 0.55, 0.1107], ["Si", 0.0976, 0.2, 0.0719], ["Si", 0.2011, 0.904, 0.072], ["Si", 0.3003, 0.6025, 0.0763], ["Si", 0.4, 0.2994, 0.074], ["Si", 0.5, 0.0018, 0.0706], ["Si", 0.5989, 0.7034, 0.0745], ["Si", 0.7018, 0.3975, 0.0741], ["Si", 0.7996, 0.0997, 0.0703], ["Si", 0.8989, 0.8028, 0.0738], ["Si", 0.9995, 0.499, 0.0766], ["C", 0.1482, 0.0533, 0.03], ["C", 0.4505, 0.1558, 0.0329], ["C", 0.3485, 0.4547, 0.0409], ["C", 0.6498, 0.5524, 0.0407], ["C", 0.5491, 0.847, 0.0329], ["C", 0.8472, 0.9464, 0.0321], ["C", 0.7535, 0.2535, 0.0335], ["C", 0.0471, 0.3569, 0.0383], ["C", 0.9522, 0.6468, 0.0415], ["C", 0.2536, 0.7484, 0.0387], ["Si", 0.0005, 0.9762, 0.9924], ["Si", 0.295, 0.1337, 0.9945], ["Si", 0.1961, 0.4183, 0.006], ["Si", 0.4993, 0.5027, 0.0066], ["Si", 0.4001, 0.7792, 0.9979], ["Si", 0.702, 0.8726, 0.9933], ["Si", 0.5981, 0.2258, 0.9951], ["Si", 0.9041, 0.3225, 0.9966], ["Si", 0.803, 0.5955, 0.0074], ["Si", 0.1023, 0.6917, 0.0069], ["Ho", 0.2795, 0.3312, 0.6827], ["O", 0.7416, 0.2542, 0.6583], ["O", 0.7355, 0.121, 0.5646], ["O", 0.2549, 0.8666, 0.7715], ["Ho", 0.6704, 0.6567, 0.5442], ["O", 0.2579, 0.3167, 0.6056], ["Ho", 0.62, 0.6647, 0.8295], ["O", 0.0471, 0.3475, 0.6771], ["O", 0.9495, 0.0152, 0.9422], ["Ho", 0.6962, 0.9879, 0.7958], ["O", 0.6761, 0.0769, 0.8614], ["O", 0.3127, 0.8123, 0.6789], ["O", 0.965, 0.6583, 0.4662], ["O", 0.684, 0.8446, 0.5843], ["O", 0.5802, 0.8103, 0.775], ["O", 0.461, 0.7736, 0.8698], ["Ho", 0.0651, 0.7898, 0.8051], ["Ho", 0.6559, 0.492, 0.6491], ["O", 0.1877, 0.5904, 0.5725], ["Ho", 0.0307, 0.4523, 0.6096], ["O", 0.8405, 0.4675, 0.9759], ["O", 0.666, 0.9089, 0.942], ["O", 0.7437, 0.0167, 0.723], ["O", 0.736, 0.5739, 0.7707], ["Ho", 0.871, 0.9714, 0.5959], ["O", 0.3029, 0.157, 0.5033], ["O", 0.8486, 0.57, 0.6791], ["O", 0.815, 0.5146, 0.5831], ["Ho", 0.6577, 0.3731, 0.7873], ["Ho", 0.4896, 0.994, 0.9017], ["O", 0.5545, 0.1522, 0.4903], ["O", 0.6562, 0.8425, 0.4916], ["O", 0.7799, 0.2523, 0.4664], ["O", 0.9598, 0.2627, 0.9503], ["O", 0.539, 0.0472, 0.6328], ["O", 0.6359, 0.159, 0.9479], ["Ho", 0.3169, 0.0907, 0.7855], ["Ho", 0.7587, 0.7375, 0.7232], ["O", 0.8685, 0.9565, 0.466], ["Ho", 0.386, 0.6892, 0.7366], ["O", 0.132, 0.5844, 0.7969], ["Ho", 0.2858, 0.6803, 0.9012], ["Ho", 0.9069, 0.1725, 0.701], ["O", 0.7769, 0.7248, 0.9745], ["O", 0.0543, 0.9425, 0.5588], ["O", 0.0439, 0.3488, 0.4661], ["Ho", 0.017, 0.5212, 0.7303], ["O", 0.3472, 0.8444, 0.952], ["Ho", 0.4774, 0.8207, 0.6323], ["Ga", 0.2718, 0.465, 0.8142], ["O", 0.3174, 0.1189, 0.7088], ["Ho", 0.8915, 0.835, 0.9061], ["O", 0.1541, 0.558, 0.9757], ["Ho", 0.1953, 0.2363, 0.8962], ["Ho", 0.1455, 0.9269, 0.7053], ["Ho", 0.789, 0.2377, 0.8944], ["O", 0.761, 0.5249, 0.4887], ["Ga", 0.6307, 0.1956, 0.6115], ["O", 0.4515, 0.6299, 0.9751], ["O", 0.0927, 0.7728, 0.8797], ["O", 0.2051, 0.299, 0.7892], ["O", 0.5033, 0.6198, 0.5938], ["O", 0.2376, 0.5318, 0.711], ["O", 0.0534, 0.8179, 0.9756], ["O", 0.9966, 0.2096, 0.8574], ["O", 0.4074, 0.8436, 0.4994], ["O", 0.5803, 0.3509, 0.5813], ["Ho", 0.5401, 0.9871, 0.5387], ["O", 0.2392, 0.2901, 0.9748], ["O", 0.9928, 0.0168, 0.6556], ["O", 0.2639, 0.4523, 0.8776], ["O", 0.511, 0.5415, 0.5023], ["O", 0.7011, 0.4087, 0.8546], ["O", 0.3432, 0.938, 0.5782], ["O", 0.9919, 0.2744, 0.5669], ["Ho", 0.3782, 0.4626, 0.5622], ["O", 0.5403, 0.1562, 0.776], ["O", 0.8839, 0.3143, 0.7637], ["O", 0.0502, 0.0706, 0.7614], ["O", 0.4489, 0.5233, 0.7955], ["O", 0.5056, 0.3568, 0.6877], ["O", 0.9902, 0.7614, 0.7346], ["O", 0.3125, 0.442, 0.4706], ["O", 0.2191, 0.7374, 0.4667], ["Ga", 0.0236, 0.2284, 0.7969], ["O", 0.8206, 0.8151, 0.8355], ["O", 0.3285, 0.106, 0.8573], ["Ho", 0.7896, 0.3329, 0.5399], ["Ho", 0.5503, 0.1392, 0.7021], ["O", 0.5409, 0.3746, 0.9761], ["O", 0.1263, 0.032, 0.4669], ["Ho", 0.2119, 0.7954, 0.5437], ["Ho", 0.1798, 0.136, 0.5652], ["O", 0.3261, 0.0914, 0.9437], ["O", 0.5718, 0.6841, 0.6848]]}, "definitions": "The barrier for holes is the channel's valence edge less the insulator's, and that for electrons is the insulator's conduction edge less the channel's. By our own rule, the glass's valence edge passes over one filled level for every 20 anions, which in oxides usually puts it 0.2 to 0.7 eV under the highest, and with nitrogen can put it further. Its conduction edge passes over up to as many empty levels that are spread over fewer than ten atoms.", "run_times": ["r²SCAN and HSE06 on the channel's crystal in our DFT code (8 atoms): 9 s on 16 vCPUs (AMD EPYC).", "melt, quench and vibrations of the glass with PET-MAD, 6 runs (100 atoms): 1,534 to 1,810 s each on 4 vCPUs (AMD EPYC).", "r²SCAN relaxation of the glass in our DFT code, 6 runs (100 atoms): 187 to 495 s each on 16 vCPUs (AMD EPYC, Intel Xeon).", "levels of the glass in our DFT code, once with HSE06 and twice with dielectric-dependent PBE0, 6 runs (100 atoms): 275 to 605 s each on 16 vCPUs (AMD EPYC, Intel Xeon).", "melt and quench of the insulator on the channel with PET-MAD, 10 runs (225 atoms): 624 to 1,471 s each on 16 vCPUs (AMD EPYC, Intel Xeon).", "r²SCAN relaxation of the stack in our DFT code, 10 runs (225 atoms): 90 to 294 s each on 16 vCPUs (AMD EPYC, Intel Xeon)."]}